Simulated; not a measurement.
{"formula": "C6H9BrN2O6P2", "space_group": "P-1", "property": "relaxed structure and formation energy", "method": {"name": "r²SCAN+rVV10", "program": "dft", "known_error": "On molecular and organic crystals with hydrogen in our tests, none with a Hubbard U, it put 14 formation energies 0.1 eV per atom below their measured enthalpies, and made volumes 5% too small, on average. Its competing phases and elements may have used any of our builds. Put on one zero, their energies agreed within 0.13 meV per atom in nine of ten, but about one magnetic run in fifty ended in another state."}, "notes": ["The hull is built from a list of measured and predicted phases of these elements, in the same method. Most of those were relaxed by a learned potential and then loosely by DFT, which in a few left the potential's cell as it was.", "The formation energy leaves out zero-point energy, which matters with so much hydrogen, and in our tests those of compounds rich in N–H bonds lay 0.06 to 0.19 eV per atom below their measured enthalpies.", "The cohesive energy is relative to free atoms, and not to free molecules.", "An organic compound can lie far above the hull and still keep, since its bonds change only over high barriers.", "The groups are judged by their atoms' distances, and leave out bonds to metals.", "A label such as C1 counts that element's sites, in the structure's order.", "Our list of phases has no other structure of this formula, so none was compared.", "In a crystal of molecules, the gap in r²SCAN+rVV10 was typically 35 to 45% narrower than by G₀W₀ in our tests."], "values": {"formation_energy_eV_per_atom": -0.756, "energy_above_hull_meV_per_atom": 213, "cohesive_energy_eV_per_atom": 4.7, "band_gap_eV": 2.88, "gap_is_direct": false, "least_direct_gap_eV": 2.93, "density_g_per_cm3": 2.07, "volume_Å3_per_atom": 10.71, "magnetic_order": "none", "covalent_groups_of_non_metals_per_formula_unit": {"C6H9BrN2O6P2": 1}, "dimensions_of_bonding": 0, "is_polar": false, "nearest_neighbours_Å": {"H–O": 1.01, "H–N": 1.02, "C–H": 1.08, "C–N": 1.34, "C–C": 1.37, "P–O": 1.49, "C–Br": 1.88}, "neighbours": {"C1": "1 H at 1.10 Å, 1 N at 1.45 Å and 2 P at 1.83 and 1.85 Å", "C2": "2 N at 1.34 and 1.36 Å and 1 C at 1.41 Å", "C3 and C4": "1 H at 1.08 Å and 2 C at 1.37 to 1.41 Å (C–C–C 119 to 120°)", "C5": "1 H at 1.08 Å, 1 N at 1.34 Å and 1 C at 1.37 Å (N–C–C 119°)", "C6": "2 C at 1.37 and 1.40 Å (119° apart) and 1 Br at 1.88 Å", "H1": "1 N at 1.02 Å, facing 1 O at 1.83 Å (N–H···O 148°)", "H2, H8 and H9": "1 O at 1.01 to 1.03 Å, facing 1 O at 1.50 to 1.57 Å (O–H···O 174°)", "H3, H4, H6 and H7": "1 C at 1.08 to 1.10 Å", "H5": "1 N at 1.04 Å, facing 1 O at 1.70 Å (N–H···O 151°)", "P1 and P2": "3 O at 1.49 to 1.57 Å and 1 C at 1.83 to 1.85 Å", "O1, O2 and O4": "1 H at 1.01 to 1.03 Å and 1 P at 1.55 to 1.57 Å", "O3 and O5": "1 P at 1.49 to 1.50 Å", "O6": "1 H at 1.51 Å (bonded to another atom) and 1 P at 1.52 Å", "N1 and N2": "1 H at 1.02 to 1.04 Å and 2 C at 1.34 to 1.45 Å (C–N–C 124 to 127°)", "Br": "1 C at 1.88 Å"}, "lowest_mixture_of_other_formulas": [{"formula": "(NH4)4P4O12", "space_group": "Cmce", "share_of_atoms": 0.346, "formation_energy_eV_per_atom": -1.334, "structure_is_from": "the Materials Project"}, {"formula": "NH4Br", "space_group": "P-43m", "share_of_atoms": 0.231, "formation_energy_eV_per_atom": -0.6, "structure_is_from": "the Materials Project"}, {"formula": "C", "share_of_atoms": 0.231}, {"formula": "HPO3", "space_group": "Pbcm", "share_of_atoms": 0.192, "formation_energy_eV_per_atom": -1.918, "structure_is_from": "our own calculations"}], "energy_above_that_mixture_meV_per_atom": 213}, "measured": ["Measured at 100 K: a = 7.224 Å, b = 8.701 Å, c = 10.382 Å, α = 103.51°, β = 98.97° and γ = 110.98° (Acta Crystallographica C, 2006; COD 2014334). The relaxed volume is 2.5% smaller. In the measured cell, the relaxed fractional coordinates put every atom but H within 0.07 Å of its measured place, and every H within 0.23 Å. A measured place of H is often rough, above all where it was found with X-rays, which hardly see H and put it too near the atom that it is bonded to.", "Measured: volume 10.99 Å³/atom (100 K, diffraction)."], "structure": {"cell": {"a": 7.154, "b": 8.606, "c": 10.332, "alpha": 102.9, "beta": 99.32, "gamma": 111.23}, "sites": [["C", "2i", 0.1469, 0.4027, 0.1972], ["C", "2i", 0.1921, 0.7121, 0.289], ["C", "2i", 0.1971, 0.7208, 0.4274], ["C", "2i", 0.2306, 0.8763, 0.5203], ["C", "2i", 0.2463, 0.0123, 0.3422], ["C", "2i", 0.2549, 0.0243, 0.4774], ["H", "2i", 0.1744, 0.594, 0.0942], ["H", "2i", 0.183, 1.013, 0.9289], ["H", "2i", 0.1759, 0.6067, 0.4609], ["H", "2i", 0.2148, 0.4105, 0.3027], ["H", "2i", 0.2163, 0.852, 0.1516], ["H", "2i", 0.2376, 0.8847, 0.6272], ["H", "2i", 0.262, 0.1169, 0.2974], ["H", "2i", 0.3266, 0.6196, 0.7795], ["H", "2i", 0.3277, 0.4353, 0.9138], ["P", "2i", 0.1317, 0.7418, 0.854], ["P", "2i", 0.2959, 0.3251, 0.0886], ["O", "2i", 0.1542, 0.9213, 0.8358], ["O", "2i", 0.2153, 0.6572, 0.7395], ["O", "2i", 0.2289, 0.7485, 0.995], ["O", "2i", 0.2194, 0.357, 0.9496], ["O", "2i", 0.2346, 0.1346, 0.0712], ["O", "2i", 0.4754, 0.5538, 0.8447], ["N", "2i", 0.1705, 0.5739, 0.1879], ["N", "2i", 0.2169, 0.8599, 0.2535], ["Br", "2i", 0.3098, 0.2394, 0.6059]], "relaxed_in": "r²SCAN+rVV10", "before_relaxation": {"source": "a measured one from the Crystallography Open Database", "space_group": "P-1", "cell": {"a": 7.224, "b": 8.701, "c": 10.382, "alpha": 103.51, "beta": 98.97, "gamma": 110.98}, "sites": [["C", "2i", 0.1488, 0.4027, 0.1966], ["C", "2i", 0.193, 0.7105, 0.2895], ["C", "2i", 0.1981, 0.7204, 0.4276], ["C", "2i", 0.2312, 0.8748, 0.521], ["C", "2i", 0.2426, 0.0074, 0.3436], ["C", "2i", 0.2535, 0.0202, 0.4779], ["H", "2i", 0.173, 0.5873, 0.1073], ["H", "2i", 0.1763, 0.9878, 0.914], ["H", "2i", 0.1788, 0.6208, 0.4559], ["H", "2i", 0.2073, 0.4141, 0.294], ["H", "2i", 0.2088, 0.8495, 0.1679], ["H", "2i", 0.239, 0.883, 0.6147], ["H", "2i", 0.2549, 0.1044, 0.3129], ["H", "2i", 0.3007, 0.6267, 0.7777], ["H", "2i", 0.3252, 0.4222, 0.9307], ["P", "2i", 0.1259, 0.739, 0.8544], ["P", "2i", 0.298, 0.3258, 0.0886], ["O", "2i", 0.1488, 0.9152, 0.8367], ["O", "2i", 0.2093, 0.6533, 0.7411], ["O", "2i", 0.2197, 0.7459, 0.995], ["O", "2i", 0.2234, 0.3579, 0.9508], ["O", "2i", 0.2361, 0.1372, 0.0695], ["O", "2i", 0.4767, 0.5562, 0.8446], ["N", "2i", 0.1723, 0.573, 0.1884], ["N", "2i", 0.2141, 0.855, 0.2542], ["Br", "2i", 0.3071, 0.2348, 0.6065]]}}, "notes_on_the_results": {"notes": ["DFT reaches this structure both by itself and after a learned potential has taken the relaxation's first steps. No distortion of lower symmetry was looked for, except any that an order of spins or orbitals brings, so the crystal may be unstable against one.", "The strongest bonds, judged by their lengths, form separate C₆H₉P₂O₆N₂Br groups, and the shortest contact between those is H–O at 1.50 Å. Between atoms other than H it is O–O at 2.53 Å.", "The formation energy is relative to graphite, H₂ molecules, black P (measured enthalpies usually start from red P or else from white P, which lies higher), O₂ molecules, N₂ molecules and solid Br₂.", "The relaxed crystal is itself among the listed phases, and the Materials Project or the COD lists a sample in its space group.", "No moments survive from a start with parallel spins.", "The band gap is indirect, from the zone-boundary point k = (−0.5, 0.5, 0.5) to the zone-boundary point k = (0, 0.5, 0). The least direct gap lies at a point near k = (0.11, 0.48, −0.32). Here k is in the reciprocal axes of the conventional cell."]}, "run_times": {"relaxation_and_ground_state": ["The learned potential PET-MAD, first guess at the structure, which DFT may not use (52 atoms): 28 s on 4 vCPUs (AMD EPYC).", "r²SCAN+rVV10 single point, 2 runs (52 atoms, 18 k-points, spin-polarised): 11 to 29 s each on 16 vCPUs.", "r²SCAN+rVV10 relaxation, 4 runs (52 atoms): from 11 s (12 k-points, 9 steps) to 23 s (12 k-points, 8 steps) on 16 vCPUs, summing to 71 s.", "r²SCAN+rVV10 single point with band energies, 3 runs (52 atoms, 24 k-points): from 17 s (bands at 15 k-points) to 49 s (bands at 67 k-points) on 16 vCPUs (Intel Xeon), summing to 96 s.", "Together these used 57 vCPU-minutes."]}}